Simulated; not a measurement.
{"formula": "TlNiPu2S4", "space_group": "Cmcm", "property": "orbital make-up of the electronic states", "method": {"name": "r²SCAN, with Löwdin's projections of the states", "program": "our DFT code", "known_error": "In our tests on 61 crystals, our DFT code and VASP agreed within 0.05 eV on a centre and 1 point on a share nine times in ten, but another choice of orbitals often changes a share by 10 to 60% of itself, and typically moves a centre by 0.1 eV, or by 0.3 for an early metal's d and 0.7 for a metal's p."}, "notes": ["Our DFT code projects the states on free atoms' orbitals, made orthogonal by Löwdin's method, and our own script averages over energy, so counts and shares are approximate.", "A shell's centre is the mean energy of the middle 80% of its filled states, over all its element's atoms, and its marks are the means around their 10% and 90% points. Its count includes its share of the bonds, so a formally empty shell has one too.", "Energies are from the Fermi level, and states are counted down to −12 eV, or −17 for Tl 6s, Tl 6p, Pu 6d and S 3p. A shell may have gaps between its marks, so its centre is a mean and needn't be a level. Weight in a distant band can pull a mark far out, and the centre too.", "In reality the 5f states of Pu are much changed by spin–orbit coupling and by correlation, which are left out, so their figures are only a rough guide.", "Densities of states are of both spins, and are converged to about 5%, except beside narrow peaks and in dips. Those at the Fermi level are averaged over about 0.1 eV, so beside a steep edge they take in its tail.", "The rest of the states lies in shells that aren't named, such as most elements' outer s, or in no orbital, as between the atoms. Most metals' empty p shells aren't projected on, so their neighbours' counts and shares take in part of that weight.", "The d shell of Pu is wide enough to take in part of the neighbours' states, so its weight in the filled states and at the Fermi level can be too high.", "These states are calculated without spin–orbit coupling, which would split Tl 6p.", "The remaining notes are on the crystal's structure and ground state.", "A partly filled 5f shell has several states in r²SCAN, and a calculation can end in one that is up to 0.1 eV per atom above the lowest, with another gap and another ranking of the magnetic orders. In our tests, r²SCAN's volumes for metals with moments on plutonium ran from 6% too small to 10% too large.", "The ground state's moments on plutonium are the spins alone, without the orbital moments that spin–orbit coupling brings. The real moments on plutonium, and their order, may be quite different, and in many such metals they vanish.", "DFT can miss strong correlation in the 5f bands of plutonium, so the real states at the Fermi level may be quite different.", "Without a U, r²SCAN can turn an insulating sulfide or selenide with moments into a metal, as r²SCAN did GaV₄S₈ in our tests, though most such metals had no gap in HSE06 either.", "r²SCAN can give a metal moments that are too large, or that the real one lacks, and can choose the wrong order."], "caution": "The crystal's structure or ground state is in some doubt; see the notes after the results.", "structure": {"cell": {"a": 3.982, "b": 13.968, "c": 13.562}, "sites": [["Tl", "4c", 0, 0.1048, 0.25], ["Ni", "4c", 0, 0.8395, 0.25], ["Pu", "8f", 0, 0.3662, 0.0582], ["S", "4a", 0, 0, 0], ["S", "4c", 0, 0.4206, 0.25], ["S", "8f", 0, 0.2583, 0.6158]], "relaxed_in": "r²SCAN", "starting_structure": "a calculated one from the Alexandria database"}, "values": {"filled_shells": {"Tl 6s": {"electrons_per_atom": 1.9, "centre_eV": -5.05, "lower_mark_eV": -6.6, "upper_mark_eV": -2.6}, "Tl 6p": {"electrons_per_atom": 0.8, "centre_eV": null, "lower_mark_eV": null, "upper_mark_eV": -1.8}, "Ni 3d": {"electrons_per_atom": 8.7, "centre_eV": -1.87, "lower_mark_eV": -4.2, "upper_mark_eV": -0.6}, "Pu 6d": {"electrons_per_atom": 2.1, "centre_eV": null, "lower_mark_eV": null, "upper_mark_eV": -1.4}, "Pu 5f": {"electrons_per_atom": 5.3, "centre_eV": -0.91, "lower_mark_eV": -2.3, "upper_mark_eV": -0.3}, "S 3p": {"electrons_per_atom": 4.5, "centre_eV": -3.67, "lower_mark_eV": -5.3, "upper_mark_eV": -1.9}}, "states_at_the_fermi_level_per_eV_per_atom": 0.34, "mean_states_per_eV_per_atom_in_ranges_from_the_fermi_level": {"−1.5 to 0 eV": 1.31, "−0.3 to 0 eV": 0.65, "0 to 0.3 eV": 0.27, "0 to 1.5 eV": 0.44}, "shares_at_the_fermi_level_percent": {"Pu 5f": 45, "Ni 3d": 33, "S 3p": 10, "Pu 6d": 8, "Tl 6p": 1, "the rest": 3}, "states_at_the_fermi_level_per_eV_per_atom_of_its_element": {"Tl 6s": 0.002, "Tl 6p": 0.032, "Ni 3d": 0.9, "Pu 6d": 0.11, "Pu 5f": 0.61, "S 3p": 0.066}}, "ground_state": {"method": "r²SCAN", "program": "our DFT code", "energy_above_hull_meV_per_atom": 23, "magnetic_order": "antiferromagnetic"}, "notes_on_the_results": {"notes": ["Part of Tl 6p lies far down, among the s bands, which pull its lower mark down to −13.2 eV, and can pull its centre too, which comes out at −5.05 eV, so neither is given as a value.", "Part of Pu 6d lies far down, among the s bands, which pull its lower mark down to −13.3 eV, and can pull its centre too, which comes out at −5.27 eV, so neither is given as a value.", "Within 1.5 eV of the Fermi level the density of states, per eV and atom and averaged over about 0.1 eV, is highest (2.42) at −1.25 eV. It stays above half of that from −1.43 to −1.07 eV. Within 1.5 eV of the Fermi level it is lowest (0.072) at +1.25 eV.", "The remaining notes are on the crystal's structure and ground state.", "Spin–orbit coupling takes the ground state's density of states at the Fermi level from 0.34 to 0.53 per eV per atom. So large a change may come from a sharp peak, and is then unreliable."]}, "run_times": {"this_property": ["Our DFT code, r²SCAN single point with density of states (32 atoms, 81 k-points, 425-point k-mesh for the density of states, spin-polarised): 5.6 min on 16 vCPUs (Intel Xeon)."]}}